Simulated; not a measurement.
{"formula": "C6H4Br2", "space_group": "P2_1/c", "property": "band gap under pressure", "method": {"name": "r²SCAN+rVV10, from cells of slightly less and more volume with the shape and atoms relaxed, at 0 K", "program": "dft", "known_error": "In our tests of r²SCAN on nine mostly stiff crystals without moments, the gap's dE/d ln V was on average 1.0 eV from the measured one and its dE/dP 7 meV per GPa, though a soft crystal's error per GPa can be many times that."}, "notes": ["Its molecules, chains or layers are only weakly bound to one another, so the modulus, and any slope per GPa, is rough.", "The remaining notes are on the crystal's structure and ground state.", "In a crystal of molecules, the gap in r²SCAN+rVV10 was typically 35 to 45% narrower than by G₀W₀ in our tests."], "caution": "Some of these results are doubtful; see the notes after them.", "structure": {"cell": {"a": 3.932, "b": 5.664, "c": 14.445, "beta": 98.88}, "sites": [["C", "4e", 0.0022, 0.0695, 0.0929], ["C", "4e", 0.1514, 0.6415, 0.5717], ["C", "4e", 0.1512, 0.7131, 0.4798], ["H", "4e", 0.003, 0.1232, 0.1649], ["H", "4e", 0.2689, 0.622, 0.9638], ["Br", "4e", 0.3626, 0.6616, 0.1708]], "relaxed_in": "r²SCAN+rVV10", "starting_structure": "a measured one from the Crystallography Open Database"}, "values": {"gap_slope_with_pressure_meV_per_GPa": -131, "gap_slope_with_log_volume_eV": 1.38, "least_direct_gap_slope_with_log_volume_eV": 0.04, "hydrostatic_bulk_modulus_GPa": 10.5}, "ground_state": {"method": "r²SCAN+rVV10", "program": "dft", "energy_above_hull_meV_per_atom": 175, "band_gap_eV": 3.95, "magnetic_order": "none"}, "notes_on_the_results": {"notes": ["With 2% less and more volume (steps of 0.02 in ln V), and the shape and atoms relaxed, the pressure changes by +0.22 and −0.20 GPa, which is a bulk modulus of 10.5 GPa. Each 1% of volume changes a by 0.47%, b by 0.35% and c by 0.19%, and the angles too.", "The r²SCAN+rVV10 gap changes by −28 meV when squeezed and by +27 meV when stretched, so dE/d ln V is 1.38 eV and dE/dP is −130.7 meV per GPa.", "The least direct gap changes by −1 meV when squeezed and by +1 meV when stretched, so its dE/d ln V is 0.04 eV and its dE/dP is −4.2 meV per GPa.", "A slope of under 1 eV in the volume is within the method's error, so even its sign is unsure."]}, "run_times": {"this_property": ["r²SCAN+rVV10 relaxation in a fixed cell, 9 runs (24 atoms, 140 k-points): from 7 s (2 steps) to 30 s (5 steps) on 16 vCPUs, summing to 2.5 min.", "r²SCAN+rVV10 single point with band energies, 3 runs (24 atoms, 30 k-points, bands at 48 k-points): 7 to 13 s each on 16 vCPUs (Intel Xeon), summing to 31 s.", "Together these used 49 vCPU-minutes."]}}